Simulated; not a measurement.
{"material": "Zr₅Pb₃ on SiGe(001)", "family": "metallic compounds on silicon and germanium", "design": {"semiconductor": "SiGe", "face": "(001)", "contact": "Zr5Pb3"}, "name": "Zr₅Pb₃ on SiGe(001)", "semiconductor": "SiGe", "semiconductor_face": "(001)", "contact": "Zr5Pb3", "contact_structure": "relaxed from COD 1522609", "contact_space_group": "P6_3/mcm", "spin": "none, so any magnetic order is left out", "terminating_element": null, "segregated_element": null, "method": "Periodic cells of alternating semiconductor and contact, each with two interfaces and its own orientation of the contact, which takes the strain. The learned potential PET-MAD chose each cell's endings and arrangement. Our DFT code then relaxed all but the semiconductor's middle in r²SCAN (PAW, 480 eV). A barrier joins r²SCAN's Fermi level to the bulk's HSE06 band edges through the electrostatic potential in that middle, with spin–orbit coupling in the valence edge. It and the interface energy are means of the cell's two interfaces. The interface energy is against the bulk semiconductor and the strained contact, whose strain energy is the learned potential's, at the chemical potentials given, which are in the middle of any range that is left free, and against the pure element for any added atoms. That with no reservoir has each cell at the potentials that favour it least, of those that the two crystals allow. A relaxation has settled once its forces are under 0.12 eV/Å and the next step promises under 0.03 eV, or once they are under 0.35 eV/Å and two steps have gained under 0.03 eV.", "check_against_measurements": {"summary": "This method failed its comparison with measurements on such contacts. Against published barriers of 12 compound contacts on Si and Ge, half of them sputtered nitrides and most with one reading, it was 0.30 eV off (root mean square). The difference between two contacts was 0.36 eV off, which is worse than the 0.26 eV of predicting none, and had the right sign in only 7 of 18 pairs that differ by 0.2 eV or more. Three of the nitrides, including the worst miss, had an amorphous layer at the interface, which the calculation lacks, but it fails without them too. SiGe and interface energies are unchecked. So these values are this method's, and aren't known to be a real contact's.", "properties": {}}, "notes": ["every interface is clean and at 0 K; the search lets the outer 3 to 4 Å of each crystal mix, which for a reactive metal can take up most or all of the contact, as that may be only 11 Å thick", "the search is short and can miss the lowest arrangement, and the barriers have no image lowering or band bending", "the k-mesh is shifted to leave out the zone's centre, so states at a band's very edge aren't sampled; a negative barrier means that the Fermi level lies in the band, and its size is rough", "VASP supplied the band edges' small steps from the k-mesh to the true extrema, and the spin–orbit shift", "SiGe is an ordered crystal, which stands for the alloy with equal parts"], "caution": "Some of these results are doubtful; see the notes after them.", "electron_barrier_eV": 0.5, "hole_barrier_eV": 0.54, "hse06_band_gap_eV": 1.03, "interface_energy_J_per_m2": -0.26, "interface_energy_with_no_reservoir_J_per_m2": 0.19, "values_are": "means over the cells", "cells_without_a_result": 0, "barrier_standard_error_eV": 0.14, "barrier_standard_error_is": "from the 0.14 eV by which such a contact's cells usually scatter", "chemical_potentials_against_the_elements_eV": {"Si": 0.01, "Ge": 0.01, "Zr": -0.3, "Pb": -0.52}, "cells": [{"contact_face": "(10-10)", "contact_strains_percent": [-3.6, -5.5], "area_angstrom2": 92.2, "formula": "Ge54Pb16Si49Zr43", "electron_barrier_eV": 0.5, "hole_barrier_eV": 0.54, "interface_energy_J_per_m2": -0.26, "depth_of_the_deepest_atom_whose_bonding_differs_from_the_bulks_angstrom": 4.1, "k_mesh": [6, 2, 1], "largest_force_eV_per_angstrom": 0.096, "relaxation_settled": true, "thickest_mixed_layer_angstrom": 2.1, "contact_atoms": 59, "contact_atoms_over_3.6_angstrom_from_the_semiconductors": 32, "structure_from_the_learned_potential": {"lattice_angstrom": [[3.921, 3.921, 0.0], [-11.762, 11.762, 0.0], [2.954, -3.037, 37.154]], "species": ["Zr", "Zr", "Zr", "Zr", "Pb", "Pb", "Pb", "Pb", "Zr", "Zr", "Zr", "Zr", "Ge", "Ge", "Ge", "Zr", "Zr", "Ge", "Zr", "Zr", "Si", "Ge", "Si", "Ge", "Si", "Si", "Zr", "Si", "Si", "Si", "Ge", "Ge", "Ge", "Ge", "Ge", "Ge", "Si", "Si", "Si", "Si", "Si", "Si", "Ge", "Ge", "Ge", "Ge", "Ge", "Ge", "Si", "Si", "Si", "Si", "Si", "Si", "Ge", "Ge", "Ge", "Ge", "Ge", "Ge", "Si", "Si", "Si", "Si", "Si", "Si", "Ge", "Ge", "Ge", "Ge", "Ge", "Ge", "Si", "Si", "Si", "Si", "Si", "Si", "Ge", "Ge", "Ge", "Ge", "Ge", "Ge", "Si", "Si", "Si", "Si", "Si", "Si", "Ge", "Ge", "Ge", "Ge", "Ge", "Ge", "Si", "Si", "Si", "Si", "Si", "Si", "Ge", "Ge", "Ge", "Ge", "Ge", "Ge", "Si", "Si", "Zr", "Zr", "Si", "Si", "Ge", "Ge", "Si", "Si", "Zr", "Zr", "Zr", "Ge", "Ge", "Ge", "Ge", "Zr", "Zr", "Zr", "Zr", "Zr", "Pb", "Pb", "Pb", "Pb", "Zr", "Zr", "Zr", "Zr", "Zr", "Zr", "Zr", "Zr", "Zr", "Zr", "Zr", "Zr", "Pb", "Pb", "Pb", "Pb", "Pb", "Pb", "Pb", "Pb", "Zr", "Zr", "Zr", "Zr", "Zr", "Zr", "Zr", "Zr"], "cartesian_positions_angstrom": [[-2.718, 6.699, -14.097], [-8.688, 12.581, -14.127], [2.682, 5.282, -14.146], [-3.26, 11.197, -14.059], [0.354, 7.547, -13.892], [-6.327, 10.321, -13.862], [-0.373, 4.411, -13.869], [-5.629, 13.442, -13.846], [-1.279, 9.308, -12.187], [1.367, 2.774, -12.047], [-4.738, 8.76, -11.949], [-7.075, 15.082, -11.811], [-2.705, 6.974, -11.404], [2.74, 5.237, -11.45], [-8.511, 12.551, -11.408], [-2.026, 4.055, -11.301], [-7.936, 9.881, -11.3], [-3.163, 11.14, -11.306], [-0.015, 5.953, -11.085], [-5.859, 11.737, -10.954], [-4.923, 6.998, -9.897], [-4.25, 4.636, -9.676], [-10.35, 12.875, -9.695], [0.168, 3.283, -9.637], [-8.512, 14.426, -9.61], [-6.052, 9.576, -9.306], [-3.246, 9.177, -9.288], [-6.147, 13.89, -9.238], [-2.028, 5.664, -8.957], [-2.021, 2.222, -8.989], [-5.916, 11.722, -7.896], [2.076, 4.049, -7.791], [-5.951, 7.725, -7.708], [-9.83, 11.716, -7.604], [-1.811, 7.651, -7.612], [-1.922, 3.924, -7.335], [-7.928, 7.84, -6.324], [-7.797, 11.766, -6.324], [0.005, 7.821, -6.128], [-3.951, 7.851, -6.301], [-0.006, 0.014, -6.219], [0.15, 3.924, -6.224], [-7.841, 9.802, -4.852], [-7.841, 13.722, -4.852], [-3.921, 5.881, -4.852], [-3.921, 9.802, -4.852], [0.0, 1.96, -4.852], [0.0, 5.881, -4.852], [-5.881, 5.881, -3.465], [-5.881, 9.802, -3.465], [1.96, 5.881, -3.465], [-1.96, 5.881, -3.465], [-9.802, 9.802, -3.465], [1.96, 1.96, -3.465], [-5.881, 7.841, -2.079], [-5.881, 11.762, -2.079], [-1.96, 3.921, -2.079], [-1.96, 7.841, -2.079], [-9.802, 11.762, -2.079], [1.96, 3.921, -2.079], [0.0, 7.841, -0.693], [-3.921, 7.841, -0.693], [0.0, 0.0, -0.693], [0.0, 3.921, -0.693], [-3.921, 11.762, -0.693], [-7.841, 11.762, -0.693], [-3.921, 5.881, 0.693], [-3.921, 9.802, 0.693], [0.0, 1.96, 0.693], [0.0, 5.881, 0.693], [-7.841, 9.802, 0.693], [-7.841, 13.722, 0.693], [1.96, 5.881, 2.079], [-1.96, 5.881, 2.079], [-9.802, 9.802, 2.079], [1.96, 1.96, 2.079], [-5.881, 5.881, 2.079], [-5.881, 9.802, 2.079], [-1.96, 3.921, 3.465], [-1.96, 7.841, 3.465], [-9.802, 11.762, 3.465], [1.96, 3.921, 3.465], [-5.881, 7.841, 3.465], [-5.881, 11.762, 3.465], [0.0, 0.0, 4.852], [0.0, 3.921, 4.852], [-3.921, 11.762, 4.852], [-7.841, 11.762, 4.852], [0.0, 7.841, 4.852], [-3.921, 7.841, 4.852], [-0.019, 1.979, 6.291], [-0.005, 5.88, 6.319], [-7.847, 9.806, 6.11], [-7.885, 13.734, 6.258], [-3.904, 5.855, 6.288], [-3.86, 9.783, 6.229], [-5.908, 9.823, 7.43], [-9.752, 9.809, 7.483], [-1.943, 9.736, 7.716], [1.928, 2.002, 7.729], [-1.975, 5.792, 7.761], [-1.96, 2.04, 7.762], [-5.806, 11.754, 8.736], [-6.077, 8.011, 8.891], [-9.559, 11.606, 8.993], [2.057, 3.988, 9.148], [-2.116, 7.757, 9.155], [-1.986, 3.915, 9.354], [-7.569, 11.829, 10.34], [-4.064, 11.613, 10.404], [0.663, 1.263, 10.678], [-4.821, 6.62, 10.728], [-0.264, 7.751, 10.737], [0.199, 4.048, 10.748], [-6.528, 14.03, 11.058], [-5.313, 9.519, 11.092], [2.856, 2.952, 11.299], [-2.963, 8.748, 11.32], [-1.998, 3.908, 12.368], [-7.853, 9.815, 12.474], [-5.898, 11.777, 12.67], [2.63, 5.108, 12.727], [-2.742, 6.633, 12.744], [-8.842, 12.498, 12.79], [-6.9, 7.11, 12.834], [-0.05, 5.884, 12.791], [1.094, 2.74, 13.354], [-1.197, 9.004, 13.365], [-7.265, 14.99, 13.564], [-4.57, 8.545, 13.611], [-5.515, 13.348, 15.276], [-6.328, 10.208, 15.281], [-0.458, 4.277, 15.324], [-3.544, 3.567, 15.324], [2.608, 5.124, 15.492], [-8.617, 12.524, 15.499], [-2.69, 6.641, 15.514], [-3.226, 11.021, 15.521], [-1.211, 9.037, 17.307], [-7.1, 14.923, 17.255], [-4.743, 8.621, 17.26], [1.133, 2.743, 17.308], [-2.004, 3.935, 17.902], [-7.878, 9.81, 17.851], [-0.043, 5.894, 17.889], [-5.917, 11.771, 17.863], [-2.857, 6.756, 18.507], [-8.723, 12.628, 18.48], [-3.11, 10.911, 18.497], [2.774, 5.033, 18.49], [-0.172, 7.984, 20.105], [-6.043, 13.868, 20.042], [-5.8, 9.67, 20.05], [0.09, 3.804, 20.09], [-2.991, 8.838, 20.722], [2.913, 2.955, 20.697], [-4.954, 6.875, 20.728], [0.962, 0.993, 20.695], [-1.799, 5.697, 21.298], [-7.66, 11.569, 21.267], [-4.184, 11.963, 21.258], [1.717, 6.095, 21.297]]}, "structure_relaxed_in_r2scan": {"lattice_angstrom": [[3.921, 3.921, 0.0], [-11.762, 11.762, 0.0], [2.856, -2.89, 37.121]], "species": ["Zr", "Zr", "Zr", "Zr", "Pb", "Pb", "Pb", "Pb", "Zr", "Zr", "Zr", "Zr", "Ge", "Ge", "Ge", "Zr", "Zr", "Ge", "Zr", "Zr", "Si", "Ge", "Si", "Ge", "Si", "Si", "Zr", "Si", "Si", "Si", "Ge", "Ge", "Ge", "Ge", "Ge", "Ge", "Si", "Si", "Si", "Si", "Si", "Si", "Ge", "Ge", "Ge", "Ge", "Ge", "Ge", "Si", "Si", "Si", "Si", "Si", "Si", "Ge", "Ge", "Ge", "Ge", "Ge", "Ge", "Si", "Si", "Si", "Si", "Si", "Si", "Ge", "Ge", "Ge", "Ge", "Ge", "Ge", "Si", "Si", "Si", "Si", "Si", "Si", "Ge", "Ge", "Ge", "Ge", "Ge", "Ge", "Si", "Si", "Si", "Si", "Si", "Si", "Ge", "Ge", "Ge", "Ge", "Ge", "Ge", "Si", "Si", "Si", "Si", "Si", "Si", "Ge", "Ge", "Ge", "Ge", "Ge", "Ge", "Si", "Si", "Zr", "Zr", "Si", "Si", "Ge", "Ge", "Si", "Si", "Zr", "Zr", "Zr", "Ge", "Ge", "Ge", "Ge", "Zr", "Zr", "Zr", "Zr", "Zr", "Pb", "Pb", "Pb", "Pb", "Zr", "Zr", "Zr", "Zr", "Zr", "Zr", "Zr", "Zr", "Zr", "Zr", "Zr", "Zr", "Pb", "Pb", "Pb", "Pb", "Pb", "Pb", "Pb", "Pb", "Zr", "Zr", "Zr", "Zr", "Zr", "Zr", "Zr", "Zr"], "cartesian_positions_angstrom": [[-2.521, 6.589, -14.077], [-8.642, 12.596, -14.038], [2.815, 5.122, -14.068], [-3.323, 11.202, -14.058], [0.504, 7.46, -13.903], [-6.344, 10.286, -13.822], [-0.275, 4.326, -13.876], [-5.58, 13.415, -13.815], [-1.225, 9.325, -12.358], [1.476, 2.743, -11.988], [-4.773, 8.682, -11.926], [-7.035, 15.015, -11.716], [-2.699, 6.974, -11.47], [2.84, 5.263, -11.415], [-8.512, 12.453, -11.328], [-1.94, 4.067, -11.311], [-7.885, 9.795, -11.21], [-3.183, 11.016, -11.312], [0.046, 5.978, -11.156], [-5.862, 11.721, -11.08], [-5.058, 6.851, -9.942], [-4.21, 4.586, -9.834], [-10.431, 12.901, -9.663], [0.202, 3.366, -9.617], [-8.574, 14.493, -9.514], [-6.002, 9.594, -9.265], [-3.229, 8.808, -9.372], [-6.238, 13.779, -9.208], [-2.137, 5.895, -9.114], [-2.061, 2.225, -9.013], [-5.92, 11.676, -7.869], [2.087, 4.129, -7.708], [-5.943, 7.684, -7.741], [-9.806, 11.649, -7.625], [-1.895, 7.706, -7.424], [-1.94, 4.068, -7.466], [-7.916, 7.844, -6.326], [-7.795, 11.76, -6.318], [0.051, 7.832, -6.132], [-3.995, 7.83, -6.243], [0.028, 0.017, -6.212], [0.103, 3.939, -6.241], [-7.841, 9.802, -4.852], [-7.841, 13.722, -4.852], [-3.921, 5.881, -4.852], [-3.921, 9.802, -4.852], [0.0, 1.96, -4.852], [0.0, 5.881, -4.852], [-5.881, 5.881, -3.465], [-5.881, 9.802, -3.465], [1.96, 5.881, -3.465], [-1.96, 5.881, -3.465], [-9.802, 9.802, -3.465], [1.96, 1.96, -3.465], [-5.881, 7.841, -2.079], [-5.881, 11.762, -2.079], [-1.96, 3.921, -2.079], [-1.96, 7.841, -2.079], [-9.802, 11.762, -2.079], [1.96, 3.921, -2.079], [0.0, 7.841, -0.693], [-3.921, 7.841, -0.693], [0.0, 0.0, -0.693], [0.0, 3.921, -0.693], [-3.921, 11.762, -0.693], [-7.841, 11.762, -0.693], [-3.921, 5.881, 0.693], [-3.921, 9.802, 0.693], [0.0, 1.96, 0.693], [0.0, 5.881, 0.693], [-7.841, 9.802, 0.693], [-7.841, 13.722, 0.693], [1.96, 5.881, 2.079], [-1.96, 5.881, 2.079], [-9.802, 9.802, 2.079], [1.96, 1.96, 2.079], [-5.881, 5.881, 2.079], [-5.881, 9.802, 2.079], [-1.96, 3.921, 3.465], [-1.96, 7.841, 3.465], [-9.802, 11.762, 3.465], [1.96, 3.921, 3.465], [-5.881, 7.841, 3.465], [-5.881, 11.762, 3.465], [0.0, 0.0, 4.852], [0.0, 3.921, 4.852], [-3.921, 11.762, 4.852], [-7.841, 11.762, 4.852], [0.0, 7.841, 4.852], [-3.921, 7.841, 4.852], [-0.028, 1.97, 6.294], [-0.013, 5.882, 6.308], [-7.842, 9.813, 6.115], [-7.86, 13.729, 6.272], [-3.891, 5.851, 6.284], [-3.884, 9.77, 6.186], [-5.893, 9.817, 7.43], [-9.719, 9.783, 7.518], [-1.977, 9.687, 7.632], [1.931, 1.969, 7.719], [-1.964, 5.801, 7.772], [-1.98, 2.028, 7.759], [-5.666, 11.716, 8.784], [-6.056, 7.891, 8.741], [-9.492, 11.624, 9.004], [2.019, 3.953, 9.152], [-2.139, 7.778, 9.182], [-1.995, 3.912, 9.342], [-7.497, 11.893, 10.312], [-3.908, 11.58, 10.524], [0.693, 1.369, 10.739], [-4.991, 6.671, 10.763], [-0.21, 7.886, 10.711], [0.135, 4.091, 10.733], [-6.534, 14.115, 11.037], [-5.324, 9.582, 11.204], [2.86, 3.066, 11.306], [-3.02, 8.752, 11.333], [-1.999, 3.984, 12.563], [-7.834, 9.938, 12.525], [-5.863, 11.887, 12.658], [2.622, 5.182, 12.715], [-2.771, 6.692, 12.765], [-8.833, 12.636, 12.778], [-6.843, 7.19, 12.876], [-0.061, 5.963, 12.665], [1.084, 2.837, 13.316], [-1.202, 9.055, 13.335], [-7.252, 15.085, 13.557], [-4.483, 8.646, 13.724], [-5.509, 13.419, 15.28], [-6.33, 10.336, 15.284], [-0.456, 4.375, 15.291], [-3.56, 3.586, 15.285], [2.58, 5.257, 15.472], [-8.607, 12.563, 15.455], [-2.663, 6.603, 15.526], [-3.243, 11.196, 15.503], [-1.255, 9.1, 17.241], [-7.106, 15.012, 17.254], [-4.748, 8.687, 17.278], [1.142, 2.8, 17.258], [-2.023, 3.998, 17.864], [-7.869, 9.877, 17.862], [-0.063, 5.961, 17.867], [-5.913, 11.844, 17.879], [-2.876, 6.798, 18.54], [-8.715, 12.693, 18.452], [-3.116, 10.974, 18.494], [2.758, 5.111, 18.471], [-0.202, 8.043, 20.071], [-6.059, 13.956, 20.039], [-5.804, 9.729, 20.063], [0.073, 3.876, 20.061], [-3.011, 8.902, 20.728], [2.907, 3.031, 20.658], [-4.981, 6.931, 20.728], [0.959, 1.072, 20.649], [-1.808, 5.726, 21.4], [-7.666, 11.634, 21.234], [-4.211, 12.049, 21.243], [1.703, 6.165, 21.26]]}}], "notes_on_the_results": {"notes": ["in its cell the two crystals have mixed, so the interface isn't abrupt: the barrier there is that of the mixed layer found, and not of the contact's own crystal and face, and the interface energy includes the heat of that reaction, as far as this thin cell and short search let it go", "the search could add or remove atoms at the chemical potentials given, as if from a reservoir, and the interface energy includes what that gained; had the two crystals been their only source, with pure elements left over, the same cells would give 0.19 J/m², or less if those elements reacted in turn"]}, "run_times": ["structure search with the learned potential PET-MAD (162 atoms): 664 s on 16 vCPUs (AMD EPYC).", "r²SCAN relaxation in our DFT code (162 atoms): 383 s on 16 vCPUs (AMD EPYC).", "r²SCAN single point in our DFT code (162 atoms): 264 s on 60 vCPUs (AMD EPYC)."]}